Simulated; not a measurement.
{"series": "Si2Cl6* → 2 SiCl3* on TaSi₂(10-12)", "what_changes": "the layer that covers the face", "about": "These values are gathered from the members' own records, and the series may have further members that aren't given here. A pair of members is compared in the methods that have both. The methods disagree on it if two put it in opposite orders, each by more than any stated margin, and it's otherwise too close to tell if one is within that margin. Signs are counted likewise. A percentage is null where the mean size is within the margin. Agreement between methods doesn't show that they're right.", "quantities": [{"quantity": "the top above the free molecule, in eV", "methods_and_checks": ["Plane-wave PAW DFT. rev-vdW-DF2 made the structures and vibrations, from starts that learned potentials proposed, and r²SCAN+rVV10, optB88-vdW and RPBE are single points on those structures. optB88-vdW is close kin to rev-vdW-DF2, so their agreement shows little. RPBE has no dispersion, so it binds large fragments too weakly, to the slab and to each other. A star marks what is adsorbed. Energies are electronic, with no zero-point energy unless they say so. PET-MAD ran with D3 dispersion. A covered cell keeps its whole layer, and no barrier to getting through that is counted. Against 15 barriers of small molecules on Ru, Rh, Ir and NiAl, derived from measurements (three are those of functionals that match molecular beams, one of them RPBE), the mean absolute error was 0.41 eV (46% of the mean size) in rev-vdW-DF2, 0.50 (55%) in r²SCAN+rVV10, 0.35 (39%) in optB88-vdW and 0.16 (18%) in RPBE. On average rev-vdW-DF2 put the 7 from the gas 0.56 eV (77%) too low, the 5 splittings on the surface 0.29 eV (31%) too low and the 3 recombinations 0.28 eV (22%) too high. In rev-vdW-DF2, 29 differences between them of over 0.2 eV (0.87 on average) were 58% off, and 86% had the right sign. So rev-vdW-DF2 missed our pass mark (0.2 eV and 25%, with differences under 50% off and 85% right in sign). RPBE met it. Trends between faces are barely tested. No measured case had a halogen, a precursor or a large ligand, or was on Mo or a silicide. That check is of clean faces. Among spectators only two values were checked, water's binding among O on Ru and CO's barrier to burning among O on Rh (with 0.44 of a layer, against the measured 0.5), and the mean absolute error was 0.18 eV (20% of the mean size) in rev-vdW-DF2, 0.33 (37%) in r²SCAN+rVV10, 0.18 (21%) in optB88-vdW and 0.27 (30%) in RPBE. These are too few for a pass."], "members": [{"member": "none", "rev-vdW-DF2": 0.09, "r²SCAN+rVV10": 0.37, "optB88-vdW": -0.01, "RPBE": 1.67}, {"member": "N(CH3)2*, 4 in the cell, or 2.6 a nm²", "note": "On the lowest proposed path DFT couldn't converge this step's saddle, so the barrier is only an estimate, which may be too high or too low. Its own record lists doubts.", "r²SCAN+rVV10": 0.97, "optB88-vdW": 0.45, "RPBE": 2.27}, {"member": "I*, 8 in the cell, or 5.2 a nm²", "note": "On the lowest proposed path DFT couldn't converge this step's saddle, so the barrier is only an estimate, which may be too high or too low.", "r²SCAN+rVV10": 1.98, "optB88-vdW": 1.41, "RPBE": 2.53}, {"member": "Br*, 10 in the cell, or 6.5 a nm²", "note": "Its own record lists doubts. ", "rev-vdW-DF2": 2.72, "r²SCAN+rVV10": 3.22, "optB88-vdW": 2.55, "RPBE": 5.01}, {"member": "Cl*, 12 in the cell, or 7.9 a nm²", "note": "The reactants are still whole on both sides of this saddle, so it only changes how they're bound. Its own record lists doubts. ", "rev-vdW-DF2": 2.25, "r²SCAN+rVV10": 2.55, "optB88-vdW": 2.06, "RPBE": 4.82}, {"member": "Si*, 18 in the cell, or 11.8 a nm²", "rev-vdW-DF2": 0.78, "r²SCAN+rVV10": 1.05, "optB88-vdW": 0.66, "RPBE": 2.86}, {"member": "F*, 24 in the cell, or 15.7 a nm²", "note": "Its own record lists doubts. ", "r²SCAN+rVV10": 2.92, "optB88-vdW": 2.77, "RPBE": 4.88}, {"member": "Ta*, 27 in the cell, or 17.7 a nm²", "note": "On the lowest proposed path DFT couldn't converge this step's saddle, so the barrier is only an estimate, which may be too high or too low. Its own record lists doubts. ", "r²SCAN+rVV10": -1.61, "optB88-vdW": -1.91, "RPBE": -0.33}]}]}